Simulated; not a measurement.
{"formula": "BaIr2Cu", "space_group": "R3m", "property": "surface energy and work function", "of": {"face": "(1 0 -1 1)", "terminations": ["half a plane of Cu, with Ir at 1.13 Å beneath it as cut", "half a plane of Cu, with Ba at 0.67 Å beneath it as cut"]}, "method": {"name": "r²SCAN on a slab", "program": "dft", "known_error": "In our r²SCAN tests on four faces of Fe and Ni, work functions were 0.25 to 1.0 eV too low, and Fe's mean surface energy matched measurement; other magnets' are untested."}, "notes": ["The slab was started in the crystal's magnetic order, and no other was tried at the face.", "The surface stress is rough: in our test on one face of a metal, it went from 0.8 to 1.9 N/m with the mesh and the thickness.", "The moments are sizes, for each element's outermost atoms, however deep those lie. Each is within a sphere whose radius is about 0.4 of its atom's shortest bond, so a change in that bond at the face changes the value by that alone.", "The cut leaves half of one plane on each side, and a face that ends in a whole plane can have very different values.", "The cut breaks 16.1 Ba–Ir (3.54 to 3.88 Å), 12.1 Ir–Cu (2.56 to 2.58 Å), 8.0 Ba–Cu (3.03 to 3.56 Å) and 4.0 Ir–Ir (2.52 Å) bonds per nm², for the two new faces together.", "The slab's two sides differ, so its energy and stress are their means, and any pair of numbers is in the order of the terminations.", "The slab is bare and stoichiometric. A learned potential (PET-OMat) chose its cut and starting positions, from which r²SCAN relaxed it, with its middle held. A reconstruction may have been missed, and no other thickness was tried.", "The values leave out spin–orbit coupling.", "The remaining notes are on the crystal's structure and ground state.", "The magnetic orders were compared without spin–orbit coupling, which is strong on Ir, and can change which is lowest.", "r²SCAN can give a metal moments that are too large, or that the real one lacks, and can choose the wrong order."], "caution": "Some of these results are doubtful; see the notes after them.", "values": {"mean_surface_energy_J_per_m2": 1.54, "work_function_eV": [4.22, 2.78], "mean_tensile_surface_stress_averaged_over_directions_N_per_m": 1.1, "outer_atoms_move_out_from_slab_middle_A": [{"Cu": 0.05}, {"Cu": -0.12}], "moment_within_spheres_of_topmost_atoms_μB": [{"Ir": 0.29}, {"Ir": 0.32}], "their_moment_within_spheres_in_the_crystal_μB": [{"Ir": 0.51}, {"Ir": 0.49}]}, "structure": {"cell": {"a": 4.368, "c": 16.655}, "sites": [["Ba", "3a", 0, 0, 0], ["Ir", "3a", 0, 0, 0.1844], ["Ir", "3a", 0, 0, 0.5105], ["Cu", "3a", 0, 0, 0.8178]], "relaxed_in": "r²SCAN", "starting_structure": "a calculated one from the Alexandria database", "slab": {"atoms": 24, "thickness_A": 11.1, "surface_cell": {"a": 6.1, "b": 8.68, "gamma": 110.0}}}, "ground_state": {"method": "r²SCAN", "program": "dft", "energy_above_hull_meV_per_atom": 44, "magnetic_order": "ferromagnetic", "kind_of_order_is_decided_in_this_method": false}, "notes_on_the_results": {"notes": ["Relaxing moves Cu atoms by up to 1.2 Å, so the values are of a face that has rearranged, and may no longer end as it was cut.", "Another cut of this face gives 1.52 J/m², as the mean of its two sides.", "The remaining notes are on the crystal's structure and ground state.", "The magnetic order is undecided, since the lowest states are too close to rank with confidence."]}, "run_times": {"this_property": ["The learned potential PET-OMat, first guess at the structure, which DFT may not use (4 atoms): 14 s on 4 vCPUs (AMD EPYC).", "The learned potential PET-OMat, screening and relaxations of candidate slabs, 3 runs (at most 96 atoms): from 25 s (1 face) to 2.0 min (13 faces) on 16 vCPUs, summing to 2.8 min.", "r²SCAN relaxation in a fixed cell, 7 runs (spin-polarised, cell with vacuum): from 29 s (12 atoms, 81 k-points, 5 steps) to 3.5 min (24 atoms, 30 k-points, 5 steps) on 16 vCPUs, summing to 11 min.", "r²SCAN single point, 9 runs (spin-polarised): from 32 s (12 atoms, 117 k-points, cell with vacuum) to 6.0 min (24 atoms, 63 k-points, cell with vacuum) on 16 vCPUs, summing to 16 min.", "r²SCAN single point, 2 runs (4 atoms, spin-polarised): 72 s (2,028 k-points) and 2.4 min (2,223 k-points) on 4 vCPUs (AMD EPYC).", "Together these used 8.2 vCPU-hours.", "These runs were for 6 cuts of its faces together."]}}